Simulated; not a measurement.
{"step": "PH* → H* + P*", "face": "CoAl(110)", "about": "Part of a network of reactions for the thermal atomic layer deposition of CoAl on itself. The slab was cut from the crystal at rev-vdW-DF2's lattice (a = 2.839 Å), and is 6.2 Å thick, with its lowest 50% of atoms held and Al and Co outermost. It's the face that NiAl and RhAl have lowest in rev-vdW-DF2, and its surface energy is 5% above that of CoAl's own lowest, (210), at the middle of the film's range of chemical potentials. In rev-vdW-DF2's tests of this slab with Cl, CO and an adatom, a finer k-mesh than the energies' moved an energy of adsorption by up to 0.02 eV (0.8%), a wider cell (where the site was the same) by 0.006 eV (0.3%), and more held layers by 0.04 eV (1.9%), where the percentages are of those energies' mean size. The clean slab has no moment in rev-vdW-DF2, but r²SCAN+rVV10 has a magnetic state that is 41 meV an atom lower, which isn't used.", "method": "Plane-wave PAW DFT in our DFT code. rev-vdW-DF2 made the structures and vibrations, from starts that learned potentials proposed, and r²SCAN+rVV10, optB88-vdW and RPBE are single points on those structures. optB88-vdW is close kin to rev-vdW-DF2, so their agreement shows little, and RPBE has no dispersion, so it binds large fragments too weakly. A star marks what is adsorbed. Each fragment is alone in its cell on a clean face, where a film that grows is crowded and rough. Energies are electronic, with no zero-point energy unless they say so. The slab is Al32Co32, with its lowest 32 atoms held, in a cell of 0.91 nm² by 22.5 Å, with a dipole correction. Its k-mesh is 2×2 shifted for structures and 3×3 shifted for energies, which are extrapolated from a Gaussian smearing of 0.2 eV. Each energy had a search for lower electronic states. rev-vdW-DF2's also tested for a magnet, and the other methods have spin only where it found one. Wavenumbers are with the slab held still, so by the reduced mass the stretch of a bond to one of its atoms is too low, by up to about half where that atom is much the lighter. Reactants and products are each at their lowest found, and apart, from runs that aren't among those timed here. Atoms count as bonded within 1.22 times the sum of their covalent radii plus 0.1 Å, and hollows of different stacking aren't told apart.", "search": "The learned potential PET-MAD began 18 scans and 40 guesses with the bonds half made, and refined the lowest, which it also tried at 24 other places. Another learned potential climbed from 32 copies of the lowest tops. DFT tried 2 of the lowest paths, and a lower one may exist. Moves between sites and conformers are taken to be faster than the step. One calculator jumped between all these structures, which is the likely cause of any warning on its trajectory's energy.", "known_errors": ["Against 15 barriers of small molecules on Ru, Rh, Ir and NiAl, derived from measurements (three are those of functionals that match molecular beams, one of them RPBE), the mean absolute error was 0.41 eV (46% of the mean size) in rev-vdW-DF2, 0.50 (55%) in r²SCAN+rVV10, 0.35 (39%) in optB88-vdW and 0.16 (18%) in RPBE. On average rev-vdW-DF2 put the 7 from the gas 0.56 eV (77%) too low, the 5 splittings on the surface 0.29 eV (31%) too low and the 3 recombinations 0.28 eV (22%) too high. In rev-vdW-DF2, 29 differences between them of over 0.2 eV (0.87 on average) were 58% off, and 86% had the right sign. So rev-vdW-DF2 missed our pass mark (0.2 eV and 25%, with differences under 50% off and 85% right in sign). RPBE met it. Trends between faces are barely tested. No measured case had a halogen, a precursor or a large ligand, or was on Mo or a silicide.", "A random 162 steps were searched again on PET-MAD alone, about three times as hard and from another seed. In rev-vdW-DF2 its top was over 0.1 eV lower (about 14% of a typical barrier) in 24, and that much higher in 11. Only 10 of the lower ones were converged saddles that lead to the products, and those were at most 0.5 eV lower.", "As a test of the program alone, VASP made r²SCAN+rVV10 single points on the same structures for 1099 steps of smaller fragments without spin. Its barriers differed from our DFT code's by a mean 0.004 eV (0.6% of their mean size), and by at most 0.03."], "outcome": "The top is a saddle that was converged on DFT's forces, with a negative curvature along its mode. DFT relaxations from its two sides gave the structures before and after it. Those could stop at 0.05 eV/Å, so either may be a shelf and no true minimum. The saddle's mode hardly changes the reacting P–H distance, so it's mainly another motion, such as a turn, a slide or an approach to the slab.", "top_above_the_reactants_eV": {"rev-vdW-DF2": 0.42, "r²SCAN+rVV10": 0.57, "optB88-vdW": 0.4, "RPBE": 0.39, "range": "0.18 eV, 40% of their mean size (0.17 eV without RPBE)"}, "reaction_energy_eV": {"rev-vdW-DF2": -0.71, "r²SCAN+rVV10": -0.67, "optB88-vdW": -0.69, "RPBE": -0.67, "range": "0.04 eV, 6% of their mean size (0.04 eV without RPBE)", "signs": "agree"}, "rates": {"about": "By transition-state theory, at kT/h over the highest in free energy of the top and the two sides, with no tunnelling, diffusion or count of equivalent paths. Where two fragments meet, a constant is per site, and is to be multiplied by both coverages. The adsorbate's atoms vibrate harmonically on a rigid slab, with imaginary modes and those under 50 cm⁻¹ raised to that, which understates the entropy of what is loosely bound.", "°C": [200, 300, 400], "forward": {"rev-vdW-DF2_zero_point_change_to_the_top_eV": -0.04, "rev-vdW-DF2_prefactor_over_the_top_at_300_°C_per_s": "1.1e+13", "log10_rate_constant_per_s": {"rev-vdW-DF2": [8.9, 9.7, 10.2], "r²SCAN+rVV10": [7.3, 8.4, 9.1], "optB88-vdW": [9.2, 9.9, 10.4], "RPBE": [9.2, 9.9, 10.4], "range": [1.9, 1.5, 1.3], "range_without_RPBE": [1.9, 1.5, 1.3]}}, "backward": {"rev-vdW-DF2_zero_point_change_to_the_top_eV": -0.01, "rev-vdW-DF2_prefactor_over_the_top_at_300_°C_per_s": "1.3e+13", "log10_rate_constant_per_s": {"rev-vdW-DF2": [1.0, 3.2, 4.7], "r²SCAN+rVV10": [-0.1, 2.2, 3.9], "optB88-vdW": [1.6, 3.6, 5.1], "RPBE": [1.8, 3.8, 5.3], "range": [1.9, 1.6, 1.4], "range_without_RPBE": [1.7, 1.4, 1.2]}}}, "in_rev-vdW-DF2": {"apart": {"PH*": "P to 2 Al and 2 Co", "H*": "H to 2 Co", "P*": "P to 2 Al and 2 Co"}, "along_the_path": {"before": {"eV_against_the_top_on_the_structures_mesh": -0.43, "parting_P1–H2_Å": 1.43, "bonded": "P to 2 Al and 2 Co"}, "top": {"eV_against_the_top_on_the_structures_mesh": 0.0, "parting_P1–H2_Å": 1.46, "bonded": "P to 2 Al and 2 Co"}, "after": {"eV_against_the_top_on_the_structures_mesh": -0.98, "parting_P1–H2_Å": 2.98, "bonded": "P to 2 Al and 2 Co; H to 2 Co"}}, "at_the_top": {"bonds_to_the_slab_Å": {"P1–Co(s)": [2.18, 2.36], "P1–Al(s)": [2.46, 2.9]}, "own_bonds_Å": {"P1–H2": 1.46}, "bader_charge_e": -0.6, "bader_charges_e": {"P1": -0.23, "H2": -0.37}, "work_function_eV": {"clean": 5.0, "with_it": 5.01}, "d_band_centre_of_the_bonded_atoms_when_clean_eV": -0.72, "largest_move_of_a_slab_atom_Å": 0.11, "wavenumbers_cm-1": "527i 129 178 275 446 2094", "structure_Å": "P1 0.00 0.00 1.64; H2 0.18 -1.36 2.12; Al(s) 1.85 -1.47 -0.04; Al(s) -1.60 0.89 0.01; Co(s) -0.64 -1.44 -0.12; Co(s) 0.98 0.83 -0.12"}}, "run_times": ["a search for a fragment's poses with the learned potential PET-MAD (66 atoms): 136 s on 16 vCPUs (Intel Xeon).", "a search for a step's saddles with the learned potential PET-MAD (66 atoms): 1,183 s on 16 vCPUs (Intel Xeon).", "rev-vdW-DF2 search for a saddle and its ends in our DFT code, with the learned potential PET-MAD choosing the steps (66 atoms): 480 s on 16 vCPUs (Intel Xeon).", "rev-vdW-DF2 relaxation of a slab in our DFT code (64 atoms): 17 s on 16 vCPUs (AMD EPYC).", "rev-vdW-DF2 single point on a slab in our DFT code, with a search for lower electronic states, 3 runs (64 to 66 atoms): 11 to 1,087 s each on 16 vCPUs (AMD EPYC, Intel Xeon).", "r²SCAN+rVV10 single point on a slab in our DFT code, with a search for lower electronic states, 2 runs (64 to 66 atoms): 62 to 85 s each on 16 vCPUs (AMD EPYC, Intel Xeon).", "optB88-vdW single point on a slab in our DFT code, with a search for lower electronic states, 2 runs (64 to 66 atoms): 23 to 25 s each on 16 vCPUs (AMD EPYC).", "RPBE single point on a slab in our DFT code, with a search for lower electronic states, 2 runs (64 to 66 atoms): 15 to 36 s each on 16 vCPUs (AMD EPYC, Intel Xeon).", "searches for saddles and their ends with a learned potential, and not DFT (66 atoms): 5 s on one shared H100.", "rev-vdW-DF2 force constants of an adsorbate by finite differences in our DFT code (66 atoms): 83 s on 16 vCPUs (AMD EPYC)."]}